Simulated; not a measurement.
{"material": "Au₃Zn on c-BN(001)", "family": "contacts to nitride semiconductors", "design": {"semiconductor": "c-BN", "face": "(001)", "contact": "Au3Zn"}, "name": "Au₃Zn on c-BN(001)", "semiconductor": "c-BN", "semiconductor_face": "(001)", "contact": "Au3Zn", "contact_structure": "relaxed from COD 1510522", "contact_space_group": "Cmce", "spin": "none, so any magnetic order is left out", "terminating_element": null, "segregated_element": null, "method": "Periodic cells of alternating semiconductor and contact, each with two interfaces and its own orientation of the contact, which takes the strain. The learned potential PET-MAD chose each cell's endings and arrangement. Our DFT code then relaxed all but the semiconductor's middle in r²SCAN (PAW, 480 eV). A barrier joins r²SCAN's Fermi level to the bulk's HSE06 band edges through the electrostatic potential in that middle, with spin–orbit coupling in the valence edge. It and the interface energy are means of the cell's two interfaces. The interface energy is against the bulk semiconductor and the strained contact, whose strain energy is the learned potential's, at the chemical potentials given, which are in the middle of any range that is left free, and against the pure element for any added atoms. That with no reservoir has each cell at the potentials that favour it least, of those that the two crystals allow. A relaxation has settled once its forces are under 0.12 eV/Å and the next step promises under 0.03 eV, or once they are under 0.35 eV/Å and two steps have gained under 0.03 eV.", "check_against_measurements": {"summary": "This method failed its comparison with measurements on such contacts. Against published electron barriers of 13 contacts on GaN and AlN, it was 1.16 eV off (root mean square), though studies of n-type and p-type layers differ by more than that among themselves. Within one study, the difference between two contacts was 1.00 eV off, which is worse than the 0.42 eV of predicting none. AlGaN₂, BN, most compounds and interface energies are unchecked. That comparison came before the search was made to favour stoichiometric faces, and a rerun of most of its cases was still worse than predicting none. The calculated gaps of GaN and AlN are 3.15 and 5.61 eV, against a measured 3.43 (Liu et al., MRS Proceedings) and 6.02 (Physical Review B 82, 075208, 2010). So these values are this method's, and aren't known to be a real contact's.", "properties": {}}, "notes": ["with one cell, the barrier is that of the arrangement found, and another search could give a different one", "every interface is clean and at 0 K; the search lets the outer 3 to 4 Å of each crystal mix, which for a reactive metal can take up most or all of the contact, as that may be only 11 Å thick", "the search is short and can miss the lowest arrangement, and the barriers have no image lowering or band bending", "the k-mesh is shifted to leave out the zone's centre, so states at a band's very edge aren't sampled; a negative barrier means that the Fermi level lies in the band, and its size is rough", "VASP supplied the band edges' small steps from the k-mesh to the true extrema, and the spin–orbit shift", "in choosing the cells, any more or less N than a stoichiometric face has was priced at whichever end of the semiconductor's range of chemical potentials favours it least"], "electron_barrier_eV": 3.14, "hole_barrier_eV": 2.64, "hse06_band_gap_eV": 5.78, "interface_energy_J_per_m2": 4.52, "interface_energy_with_no_reservoir_J_per_m2": 4.77, "values_are": "means over the cells", "cells_without_a_result": 0, "barrier_standard_error_eV": 0.89, "barrier_standard_error_is": "from the difference between a cell's two interfaces", "chemical_potentials_against_the_elements_eV": {"B": -1.32, "N": -1.32, "Au": -0.1, "Zn": -0.31}, "cells": [{"contact_face": "(100)", "contact_strains_percent": [1.1, 0.8], "area_angstrom2": 32.6, "formula": "Au17B48N48Zn9", "electron_barrier_eV": 3.14, "hole_barrier_eV": 2.64, "interface_energy_J_per_m2": 4.52, "rough_electron_barriers_at_the_semiconductors_upper_and_lower_faces_from_the_field_in_its_middle_eV": [4.02, 2.25], "k_mesh": [6, 6, 1], "largest_force_eV_per_angstrom": 0.314, "relaxation_settled": true, "thickest_mixed_layer_angstrom": 0.0, "contact_atoms": 26, "contact_atoms_over_3.6_angstrom_from_the_semiconductors": 16, "structure_from_the_learned_potential": {"lattice_angstrom": [[2.555, 5.11, 0.0], [-5.11, 2.555, 0.0], [0.307, 0.196, 31.351]], "species": ["Au", "Au", "Au", "Au", "Zn", "Zn", "Zn", "Au", "N", "N", "N", "B", "B", "B", "B", "B", "N", "N", "N", "N", "N", "B", "B", "B", "B", "B", "N", "N", "N", "N", "N", "B", "B", "B", "B", "B", "N", "N", "N", "N", "N", "B", "B", "B", "B", "B", "N", "N", "N", "N", "N", "B", "B", "B", "B", "B", "N", "N", "N", "N", "N", "B", "B", "B", "B", "B", "N", "N", "N", "N", "N", "B", "B", "B", "B", "B", "N", "N", "N", "N", "N", "B", "B", "B", "B", "B", "N", "N", "N", "N", "N", "B", "B", "B", "B", "B", "N", "N", "N", "N", "N", "B", "B", "B", "Zn", "Zn", "Au", "Au", "Au", "Au", "Zn", "Zn", "Au", "Au", "Au", "Au", "Au", "Au", "Au", "Au", "Zn", "Zn"], "cartesian_positions_angstrom": [[-3.858, 4.958, -11.727], [-0.158, 6.173, -11.625], [-2.604, 7.527, -11.483], [-1.305, 3.573, -11.062], [-1.14, 1.491, -9.61], [-3.453, 3.594, -9.581], [0.976, 3.902, -9.573], [-1.302, 5.361, -8.979], [1.333, 5.31, -8.113], [1.185, 2.524, -8.113], [-3.78, 2.384, -8.084], [-5.093, 2.559, -7.284], [-2.7, 5.1, -7.228], [0.162, 5.159, -7.223], [-2.828, 2.513, -7.048], [0.26, 2.556, -7.048], [-0.017, 3.852, -6.351], [-2.542, 3.811, -6.344], [-2.569, 6.373, -6.319], [-2.544, 1.271, -6.279], [0.008, 1.294, -6.279], [-1.274, 3.839, -5.41], [-1.31, 6.367, -5.383], [1.3, 3.844, -5.379], [-1.261, 1.285, -5.37], [-3.839, 3.835, -5.35], [-1.282, 5.104, -4.516], [-3.827, 5.116, -4.504], [-1.27, 2.565, -4.512], [1.282, 5.11, -4.506], [-3.841, 2.55, -4.505], [-0.002, 5.103, -3.604], [-2.553, 2.559, -3.6], [-2.551, 5.11, -3.597], [-0.003, -0.003, -3.59], [0.005, 2.564, -3.595], [0.0, 6.387, -2.71], [-2.555, 3.832, -2.71], [-2.555, 6.387, -2.71], [0.0, 1.278, -2.71], [0.0, 3.832, -2.71], [1.278, 3.832, -1.807], [-1.278, 1.278, -1.807], [-1.278, 3.832, -1.807], [-1.278, 6.387, -1.807], [-3.832, 3.832, -1.807], [1.278, 5.11, -0.903], [-1.278, 2.555, -0.903], [-1.278, 5.11, -0.903], [-3.832, 2.555, -0.903], [-3.832, 5.11, -0.903], [-2.555, 5.11, 0.0], [0.0, 0.0, 0.0], [0.0, 2.555, 0.0], [0.0, 5.11, 0.0], [-2.555, 2.555, 0.0], [-2.555, 6.387, 0.903], [0.0, 1.278, 0.903], [0.0, 3.832, 0.903], [0.0, 6.387, 0.903], [-2.555, 3.832, 0.903], [-1.278, 3.832, 1.807], [-1.278, 6.387, 1.807], [-3.832, 3.832, 1.807], [1.278, 3.832, 1.807], [-1.278, 1.278, 1.807], [-1.278, 5.11, 2.71], [-3.832, 2.555, 2.71], [-3.832, 5.11, 2.71], [1.278, 5.11, 2.71], [-1.278, 2.555, 2.71], [0.0, 2.557, 3.611], [0.001, 5.109, 3.61], [-2.554, 2.556, 3.606], [-2.554, 5.11, 3.61], [0.0, 0.004, 3.611], [-2.558, 3.831, 4.514], [0.004, 3.832, 4.517], [0.002, 6.389, 4.514], [0.004, 1.281, 4.515], [-2.553, 6.39, 4.514], [-3.832, 3.842, 5.416], [-1.275, 3.836, 5.408], [-1.278, 6.388, 5.416], [-1.274, 1.266, 5.414], [1.284, 3.829, 5.422], [-1.28, 2.548, 6.297], [-1.27, 5.113, 6.315], [-3.846, 2.567, 6.312], [-3.814, 5.113, 6.328], [1.269, 5.096, 6.33], [-2.58, 2.581, 7.175], [0.043, 2.543, 7.224], [-0.004, 5.073, 7.236], [-2.538, 5.103, 7.253], [-0.017, 0.013, 7.253], [-0.07, 1.287, 8.095], [-2.505, 3.826, 8.104], [-0.047, 3.827, 8.111], [-2.472, 6.379, 8.131], [-2.565, 1.273, 8.134], [-1.279, 3.388, 8.744], [-1.264, 6.46, 8.88], [-1.27, 1.659, 8.894], [-3.839, 3.739, 9.614], [1.226, 3.96, 9.655], [-1.278, 6.712, 10.986], [-1.107, 0.956, 11.056], [-1.013, 3.868, 11.546], [-3.617, 5.053, 11.751], [-0.47, 1.943, 13.463], [-1.628, 5.666, 13.476], [0.993, 4.593, 13.612], [-3.058, 2.998, 13.559], [-3.101, 5.3, 15.629], [0.086, 0.569, 15.736], [-0.231, 6.263, 15.683], [-0.875, 3.411, 15.578], [0.822, 4.475, 17.652], [-2.899, 3.23, 17.656], [-1.66, 5.733, 17.859], [-0.48, 2.02, 17.928]]}, "structure_relaxed_in_r2scan": {"lattice_angstrom": [[2.555, 5.11, 0.0], [-5.11, 2.555, 0.0], [0.498, 0.185, 31.385]], "species": ["Au", "Au", "Au", "Au", "Zn", "Zn", "Zn", "Au", "N", "N", "N", "B", "B", "B", "B", "B", "N", "N", "N", "N", "N", "B", "B", "B", "B", "B", "N", "N", "N", "N", "N", "B", "B", "B", "B", "B", "N", "N", "N", "N", "N", "B", "B", "B", "B", "B", "N", "N", "N", "N", "N", "B", "B", "B", "B", "B", "N", "N", "N", "N", "N", "B", "B", "B", "B", "B", "N", "N", "N", "N", "N", "B", "B", "B", "B", "B", "N", "N", "N", "N", "N", "B", "B", "B", "B", "B", "N", "N", "N", "N", "N", "B", "B", "B", "B", "B", "N", "N", "N", "N", "N", "B", "B", "B", "Zn", "Zn", "Au", "Au", "Au", "Au", "Zn", "Zn", "Au", "Au", "Au", "Au", "Au", "Au", "Au", "Au", "Zn", "Zn"], "cartesian_positions_angstrom": [[-3.97, 4.883, -11.688], [-0.279, 6.093, -11.584], [-2.711, 7.455, -11.571], [-1.421, 3.501, -11.256], [-1.15, 1.454, -9.691], [-3.478, 3.534, -9.613], [1.052, 3.886, -9.579], [-1.291, 5.189, -8.97], [1.339, 5.322, -8.139], [1.17, 2.538, -8.129], [-3.776, 2.428, -8.084], [-5.083, 2.569, -7.326], [-2.666, 5.096, -7.282], [0.126, 5.16, -7.282], [-2.829, 2.518, -7.072], [0.26, 2.556, -7.074], [-0.003, 3.852, -6.355], [-2.553, 3.815, -6.341], [-2.57, 6.376, -6.335], [-2.541, 1.272, -6.308], [0.016, 1.294, -6.293], [-1.275, 3.831, -5.437], [-1.306, 6.368, -5.417], [1.301, 3.85, -5.41], [-1.264, 1.289, -5.407], [-3.835, 3.833, -5.371], [-1.278, 5.104, -4.528], [-3.825, 5.12, -4.508], [-1.27, 2.56, -4.52], [1.274, 5.118, -4.516], [-3.836, 2.546, -4.511], [-0.004, 5.108, -3.61], [-2.551, 2.555, -3.61], [-2.549, 5.109, -3.607], [-0.004, -0.001, -3.607], [0.002, 2.559, -3.606], [0.0, 6.387, -2.71], [-2.555, 3.832, -2.71], [-2.555, 6.387, -2.71], [0.0, 1.278, -2.71], [0.0, 3.832, -2.71], [1.278, 3.832, -1.807], [-1.278, 1.278, -1.807], [-1.278, 3.832, -1.807], [-1.278, 6.387, -1.807], [-3.832, 3.832, -1.807], [1.278, 5.11, -0.903], [-1.278, 2.555, -0.903], [-1.278, 5.11, -0.903], [-3.832, 2.555, -0.903], [-3.832, 5.11, -0.903], [-2.555, 5.11, 0.0], [0.0, 0.0, 0.0], [0.0, 2.555, 0.0], [0.0, 5.11, 0.0], [-2.555, 2.555, 0.0], [-2.555, 6.387, 0.903], [0.0, 1.278, 0.903], [0.0, 3.832, 0.903], [0.0, 6.387, 0.903], [-2.555, 3.832, 0.903], [-1.278, 3.832, 1.807], [-1.278, 6.387, 1.807], [-3.832, 3.832, 1.807], [1.278, 3.832, 1.807], [-1.278, 1.278, 1.807], [-1.278, 5.11, 2.71], [-3.832, 2.555, 2.71], [-3.832, 5.11, 2.71], [1.278, 5.11, 2.71], [-1.278, 2.555, 2.71], [-0.001, 2.56, 3.617], [-0.001, 5.108, 3.618], [-2.557, 2.555, 3.617], [-2.558, 5.121, 3.616], [-0.001, 0.007, 3.618], [-2.558, 3.842, 4.504], [-0.002, 3.832, 4.517], [-0.007, 6.386, 4.513], [-0.007, 1.284, 4.515], [-2.558, 6.399, 4.517], [-3.836, 3.847, 5.414], [-1.284, 3.839, 5.414], [-1.286, 6.391, 5.423], [-1.288, 1.279, 5.423], [1.275, 3.831, 5.431], [-1.292, 2.558, 6.298], [-1.274, 5.119, 6.317], [-3.854, 2.577, 6.31], [-3.823, 5.115, 6.334], [1.262, 5.1, 6.329], [-2.596, 2.584, 7.182], [0.03, 2.544, 7.23], [-0.013, 5.086, 7.24], [-2.537, 5.12, 7.253], [-0.032, 0.023, 7.25], [-0.089, 1.29, 8.095], [-2.513, 3.843, 8.106], [-0.061, 3.835, 8.119], [-2.488, 6.397, 8.143], [-2.584, 1.275, 8.149], [-1.292, 3.39, 8.732], [-1.275, 6.538, 8.906], [-1.287, 1.649, 8.91], [-3.866, 3.742, 9.596], [1.226, 3.93, 9.651], [-1.314, 6.77, 11.026], [-1.176, 0.949, 11.064], [-0.899, 3.863, 11.564], [-3.53, 5.021, 11.752], [-0.347, 1.885, 13.507], [-1.567, 5.656, 13.503], [1.044, 4.538, 13.653], [-2.939, 3.0, 13.588], [-3.13, 5.206, 15.636], [0.154, 0.42, 15.722], [-0.106, 6.212, 15.676], [-0.842, 3.425, 15.632], [0.896, 4.412, 17.696], [-2.867, 3.132, 17.668], [-1.612, 5.672, 17.846], [-0.417, 1.937, 17.912]]}}], "notes_on_the_results": {"notes": ["the search could add or remove atoms at the chemical potentials given, as if from a reservoir, and the interface energy includes what that gained; had the two crystals been their only source, with pure elements left over, the same cells would give 4.77 J/m², or less if those elements reacted in turn"]}, "run_times": ["structure search with the learned potential PET-MAD (122 atoms): 683 s on 16 vCPUs (Intel Xeon).", "r²SCAN relaxation in our DFT code (122 atoms): 91 s on 16 vCPUs (Intel Xeon).", "r²SCAN single point in our DFT code (122 atoms): 474 s on 16 vCPUs (Intel Xeon)."]}